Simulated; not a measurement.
{"formula": "Tb3Ni6Ga2", "space_group": "Im-3m", "property": "plasma frequency and Fermi velocity", "method": {"name": "r²SCAN", "program": "Our DFT code and BoltzTraP2 26.3.1", "known_error": "In our tests on 28 metals, its plasma frequencies missed the measured ones by 13% in the median and were mostly too high, most of all in the magnets Fe and FeSn, at 1.7 and 2.6 times the measured."}, "notes": ["BoltzTraP2 interpolated the bands from 413 irreducible k-points. The sums over the Fermi surface are at 300 K, without spin–orbit coupling. The plasma frequency is Drude's, unscreened. All electrons are taken to have one mean free path λ, which isn't calculated. Correlations that make electrons heavier are left out.", "The remaining notes are on the crystal's structure and ground state.", "Tb is calculated as trivalent, with its 4f electrons held in the core, so their moment and levels are left out. Its PAW file is pslibrary's, regenerated with an added f projector that was set by agreement with VASP."], "structure": {"cell": {"a": 8.841}, "sites": [["Tb", "12e", 0.2925, 0, 0], ["Ni", "24h", 0, 0.3358, 0.3358], ["Ga", "8c", 0.25, 0.25, 0.25]], "relaxed_in": "r²SCAN", "starting_structure": "a calculated one from the Materials Project"}, "values": {"plasma_frequency_eV": 2.13, "rms_fermi_velocity_1e5_m_per_s": 1.91, "resistivity_times_mean_free_path_1e-16_ohm_m2": 23.2}, "ground_state": {"method": "r²SCAN", "program": "our DFT code", "energy_above_hull_meV_per_atom": 0, "magnetic_order_without_4f_moments": "none"}, "notes_on_the_results": {"notes": ["On their own k-mesh, these sums have 0.75 states per eV and atom at the Fermi level."]}, "run_times": {"this_property": ["Our DFT code, r²SCAN single point with band energies (22 atoms, 5×5×5 k-mesh, bands at 16 k-points): 33 s on 4 vCPUs (AMD EPYC).", "Our DFT code, r²SCAN single point with band energies, 8 runs (22 atoms, 5×5×5 k-mesh): from 16 s (bands at 35 k-points) to 69 s (bands at 320 k-points) on 16 vCPUs (AMD EPYC), summing to 6.0 min.", "BoltzTraP2, band interpolation and Boltzmann transport, 5 runs (22 atoms, 13 bands): from 5 s (16 irreducible k-points) to 12 s (413 irreducible k-points) on 4 vCPUs (AMD EPYC), summing to 35 s.", "Together these used 1.7 vCPU-hours."]}}